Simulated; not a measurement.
{"formula": "C11H16N2O2SiW", "space_group": "P-1", "property": "orbital make-up of the electronic states", "method": {"name": "r²SCAN+rVV10, with Löwdin's projections of the states", "program": "our DFT code", "known_error": "In our tests on 61 crystals, our DFT code and VASP agreed within 0.05 eV on a centre and 1 point on a share nine times in ten, but another choice of orbitals often changes a share by 10 to 60% of itself, and typically moves a centre by 0.1 eV, or by 0.3 for an early metal's d and 0.7 for a metal's p."}, "notes": ["Our DFT code projects the states on free atoms' orbitals, made orthogonal by Löwdin's method, and our own script averages over energy, so counts and shares are approximate.", "A shell's centre is the mean energy of the middle 80% of its filled states, over all its element's atoms, and its marks are the means around their 10% and 90% points. Its count includes its share of the bonds, so a formally empty shell has one too.", "What a shell has below the lowest energy that is counted, as in the 2s bands of N, O and F, is left out, so its count can be short.", "Energies are from the valence-band top, and states are counted down to −12 eV. A shell may have gaps between its marks, so its centre is a mean and needn't be a level. Weight in a distant band can pull a mark far out, and the centre too.", "The shares of the highest filled and the lowest empty state are means over any states that are degenerate with them. Those within 0.3 eV can differ, since a flatter band nearby can outweigh that state.", "The rest of the states lies in shells that aren't named, such as most elements' outer s, or in no orbital, as between the atoms. Most metals' empty p shells aren't projected on, so their neighbours' counts and shares take in part of that weight.", "These states are calculated without spin–orbit coupling, which would split W 5d.", "The remaining notes are on the crystal's structure and ground state.", "In a crystal of molecules, the gap in r²SCAN+rVV10 was typically 35 to 45% narrower than by G₀W₀ in our tests."], "values": {"filled_shells": {"N 2p": {"electrons_per_atom": 3.2, "centre_eV": -5.31, "lower_mark_eV": -8.7, "upper_mark_eV": -0.6}, "H 1s": {"electrons_per_atom": 0.6, "centre_eV": -5.67, "lower_mark_eV": -9.3, "upper_mark_eV": -3.7}, "W 5d": {"electrons_per_atom": 4.7, "centre_eV": -2.48, "lower_mark_eV": -7.9, "upper_mark_eV": -0.1}, "Si 3p": {"electrons_per_atom": 1.5, "centre_eV": -3.34, "lower_mark_eV": -6.4, "upper_mark_eV": -2.2}, "C 2p": {"electrons_per_atom": 3.0, "centre_eV": -5.04, "lower_mark_eV": -8.4, "upper_mark_eV": -2.2}, "O 2p": {"electrons_per_atom": 4.5, "centre_eV": -6.2, "lower_mark_eV": -9.1, "upper_mark_eV": -2.8}}, "shares_within_0.3_eV_of_the_valence_band_top_percent": {"W 5d": 43, "N 2p": 19, "C 2p": 17, "O 2p": 14, "Si 3p": 2, "H 1s": 2, "the rest": 3}, "shares_within_0.3_eV_of_the_conduction_band_bottom_percent": {"C 2p": 31, "N 2p": 30, "W 5d": 19, "O 2p": 11, "H 1s": 1, "the rest": 7}, "shares_of_the_highest_filled_state_percent": {"W 5d": 44, "N 2p": 20, "C 2p": 16, "O 2p": 13, "Si 3p": 2, "H 1s": 2, "the rest": 3}, "shares_of_the_lowest_empty_state_percent": {"C 2p": 32, "N 2p": 29, "W 5d": 19, "O 2p": 11, "H 1s": 1, "the rest": 7}}, "structure": {"cell": {"a": 6.224, "b": 10.512, "c": 10.741, "alpha": 103.82, "beta": 95.32, "gamma": 93.74}, "sites": [["N", "2i", 0.0326, 0.3276, 0.1859], ["N", "2i", 0.1687, 0.3707, 0.2757], ["H", "2i", 0.0724, 1.0006, 0.1452], ["H", "2i", 0.174, 0.4079, 0.9078], ["H", "2i", 0.2076, 0.752, 0.4633], ["H", "2i", 0.1779, 0.8709, 0.6066], ["H", "2i", 0.1933, 0.7054, 0.6102], ["H", "2i", 0.1635, 0.4389, 0.6875], ["H", "2i", 0.2323, 0.0298, 0.4691], ["H", "2i", 0.2409, 0.6176, 0.1943], ["H", "2i", 0.2796, 0.1714, 0.9362], ["H", "2i", 0.2832, 0.1835, 0.2598], ["H", "2i", 0.2283, 0.1161, 0.6316], ["H", "2i", 0.212, 0.5026, 0.5541], ["H", "2i", 0.3959, 0.8724, 0.229], ["H", "2i", 0.4566, 0.3194, 0.3557], ["H", "2i", 0.4239, 0.4377, 0.6338], ["H", "2i", 0.4617, 0.1331, 0.5524], ["W", "2i", 0.149, 0.7407, 0.9659], ["Si", "2i", 0.1706, 0.2629, 0.4853], ["C", "2i", 0.0684, 0.3179, 0.8814], ["C", "2i", 0.0637, 0.8976, 0.1449], ["C", "2i", 0.1235, 0.1935, 0.8978], ["C", "2i", 0.1298, 0.7697, 0.5523], ["C", "2i", 0.1525, 0.6958, 0.1714], ["C", "2i", 0.2342, 0.8296, 0.1898], ["C", "2i", 0.2882, 0.2777, 0.3312], ["C", "2i", 0.2849, 0.1228, 0.5397], ["C", "2i", 0.2499, 0.4248, 0.6021], ["C", "2i", 0.315, 0.8646, 0.8945], ["C", "2i", 0.3888, 0.6339, 0.9193], ["O", "2i", 0.4154, 0.9402, 0.8543], ["O", "2i", 0.4681, 0.43, 0.1043]], "relaxed_in": "r²SCAN+rVV10", "starting_structure": "a measured one from the Crystallography Open Database"}, "ground_state": {"method": "r²SCAN+rVV10", "program": "our DFT code", "energy_above_hull_meV_per_atom": 343, "magnetic_order": "none"}, "notes_on_the_results": {"notes": ["The remaining notes are on the crystal's structure and ground state.", "Its volume ends 6% smaller than in the measured structure from which it began. The calculation leaves out thermal and zero-point expansion."]}, "run_times": {"this_property": ["Our DFT code, r²SCAN+rVV10 single point with density of states (66 atoms, 36 k-points, 324-point k-mesh for the density of states): 4.8 min on 16 vCPUs (Intel Xeon)."]}}